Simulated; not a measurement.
{"formula": "Sr6CoRu2O12", "space_group": "C2/m", "property": "refractive index and optical absorption", "method": {"name": "r²SCAN+U by independent particles, moved to HSE06's gap, without excitons, local fields, phonons or spin–orbit coupling", "program": "dft", "known_error": "We have no test on magnets, and in our tests on 54 other crystals with direct gaps over 1.2 eV, it missed the refractive index measured below the gap by 3% on average."}, "notes": ["In a magnet one shift for all transitions is crude, and those within an ion's own shell, which colour many such crystals, are missing.", "The onsets share the error of HSE06's gap. In our tests on 44 magnetic insulators of 3d metals, HSE06 missed the measured gap, mostly an edge of absorption, by 0.7 eV on average, and was usually too wide.", "The remaining notes are on the crystal's structure and ground state.", "r²SCAN+U can choose the wrong magnetic order, or give one to a crystal that really has none."], "caution": "Some of these results are doubtful; see the notes after them.", "structure": {"cell": {"a": 16.597, "b": 5.543, "c": 6.872, "beta": 113.74}, "sites": [["Sr", "4i", 0.1128, 0, 0.7102], ["Sr", "4i", 0.208, 0, 0.2898], ["Sr", "4i", 0.4515, 0, 0.7124], ["Co", "2a", 0, 0, 0], ["Ru", "4i", 0.3337, 0, 0.0008], ["O", "4e", 0.25, 0.25, 0], ["O", "4i", 0.0559, 0, 0.3296], ["O", "4i", 0.2806, 0, 0.6825], ["O", "4i", 0.3858, 0, 0.3172], ["O", "8j", 0.0865, 0.2584, -0.0001]], "relaxed_in": "r²SCAN+U (U = 2.3 eV on Co)", "starting_structure": "a guess, made by putting other elements into another crystal's structure, and relaxing or resizing it with learned potentials"}, "values": {"refractive_index_at_long_wavelengths": 2.43, "electronic_permittivity": 5.9, "refractive_index_at_589_nm": 3.01, "refractive_index_at_589_nm_by_polarisation": {"perpendicular to the ab plane": 2.28, "along b": 2.71, "along a": 3.82}, "birefringence_at_long_wavelengths": 0.262, "birefringence_at_589_nm": 1.544, "abbe_number": null, "onset_of_direct_absorption_at_1_per_μm_eV": 1.76, "onset_above_band_gap_eV": 0.02, "onset_of_direct_absorption_at_10_per_μm_eV": 1.83, "direct_absorption_at_589_nm_per_μm": 5.6, "efficiency_of_an_ideal_solar_cell_0.5_μm_thick_by_direct_absorption_percent": 27.6}, "ground_state": {"method": "r²SCAN+U", "program": "dft", "energy_above_hull_meV_per_atom": 0, "magnetic_order": "antiferromagnetic"}, "notes_on_the_results": {"notes": ["Every transition is moved up by 0.63 eV, which makes the least direct gap 1.74 eV, as in HSE06. That is also its band gap.", "The transition across r²SCAN+U's least direct gap is weak: its Kane energy 2|p|²/m is 0.02 eV, as a mean over polarisations. That is summed over the 3 transitions within about 0.03 eV of the lowest. The first transition at that point whose mean Kane energy is 1 eV or more lies 2.39 eV higher. But absorption is strong just above that gap, so the transition across the least direct gap doesn't describe the edge.", "The polarisations' onsets lie close together: their spread, from where one reaches 1 per μm to where all do, is 0.08 eV.", "Up to 9 eV, the mean ε₂, smoothed, has 5 peaks, of which the lowest in energy and the most prominent are 4.5 at 2.4 eV, 4.0 at 2.9 eV, 4.9 at 3.9 eV and 5.3 at 7.6 eV.", "Light of 589 nm lies above the direct gap, so the index there is the real part of a complex one, which we haven't tested and which can change fast with the wavelength. The mean index doesn't rise from 656 nm to 486, where it is 2.68 and 2.09, so it has no Abbe number.", "Sunlight (AM1.5G) offers 21.2 mA/cm² above the band gap of 1.74 eV, of which a film 500 nm thick on a mirror, with no reflection at its front, absorbs 20.7. With only the radiative loss of a perfect absorber with that gap, a film's efficiency would be 27.6%.", "HSE06 can hold up moments and open a false gap in a compound of a 4d or 5d metal that is really a metal, as many ruthenates and molybdates are.", "The remaining notes are on the crystal's structure and ground state.", "The crystal has moments on Ru, which has no U, and in our tests on such compounds the gap in r²SCAN+U was typically a third of HSE06's.", "The ground state leaves out spin–orbit coupling, which is strong on Ru, and can change or remove the moments, and with them the order and any gap."]}, "run_times": {"this_property": ["HSE06 single point with band energies (42 atoms, 24 k-points, bands at 5 k-points, spin-polarised): 96 s on 32 vCPUs (AMD EPYC).", "r²SCAN+U single point with independent-particle optics, 2 runs (42 atoms, 80 k-points, spin-polarised): 86 s (1 k-point for the optics, 144 empty bands) and 62 min (214 empty bands) on 16 vCPUs (AMD EPYC).", "Together these used 18 vCPU-hours."]}}